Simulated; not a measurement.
{"series": "The ions of M(CO)2(PF3), in the gas", "what_changes": "the central atom, M", "about": "These values are gathered from the members' own records, and the series may have further members that aren't given here. A pair of members is compared in the methods that have both. The methods disagree on it if two put it in opposite orders, each by more than any stated margin, and it's otherwise too close to tell if one is within that margin. Signs are counted likewise. A percentage is null where the mean size is within the margin. Agreement between methods doesn't show that they're right.", "quantities": [{"quantity": "the vertical ionisation energy, in eV", "methods_and_checks": ["Single points in PySCF, in a triple-zeta basis with diffuse functions (quadruple zeta for CCSD(T)), on ωB97X-D3(BJ) structures, with a shared spin–orbit shift and, unless the value is vertical, zero-point energy. A member may never have been made. The check that follows covers only the members that are marked as within it. On 24 measured vertical ionisation energies of transition metals' compounds (d⁰ and d¹⁰ halides and oxides, metallocenes and two carbonyls), ωB97M-V is off by a mean of 0.22 eV (2.3%), which passes the limit of 5% that was set beforehand, as do its trends."], "members": [{"member": "Mo(CO)2(PF3)", "ωB97M-V": 8.22, "PBE0-D3(BJ)": 8.41, "r²SCAN-D4": 8.42, "B2GP-PLYP-D3(BJ)": 8.6}, {"member": "Ru(CO)2(PF3)", "ωB97M-V": 7.94, "PBE0-D3(BJ)": 8.07, "r²SCAN-D4": 8.14, "B2GP-PLYP-D3(BJ)": 8.39}, {"member": "Ni(CO)2(PF3)", "note": "The double hybrid lies 1.07 eV outside the other functionals' range for this value. Either side may be wrong, as where one determinant describes a species badly.", "ωB97M-V": 8.36, "PBE0-D3(BJ)": 8.47, "r²SCAN-D4": 8.98, "B2GP-PLYP-D3(BJ)": 10.05}, {"member": "Pt(CO)2(PF3)", "ωB97M-V": 9.27, "PBE0-D3(BJ)": 9.31, "r²SCAN-D4": 9.28, "B2GP-PLYP-D3(BJ)": 9.45}], "agreement": {"margin": 0.05, "all methods": {"on_each_member's_sign": {"agree": 4, "disagree": 0}, "on_each_pair's_order": {"agree": 5, "disagree": 1}}, "PBE0-D3(BJ) against ωB97M-V": {"on_each_member's_sign": {"agree": 4, "disagree": 0}, "on_each_pair's_order": {"agree": 6, "disagree": 0}, "mean_difference": 0.118, "mean_absolute_difference_as_percent_of_the_mean_size": 1.4, "mean_absolute_difference_in_changes_between_members_as_percent_of_their_mean_size": 11.4}, "r²SCAN-D4 against ωB97M-V": {"on_each_member's_sign": {"agree": 4, "disagree": 0}, "on_each_pair's_order": {"agree": 6, "disagree": 0}, "mean_difference": 0.258, "mean_absolute_difference_as_percent_of_the_mean_size": 3.0, "mean_absolute_difference_in_changes_between_members_as_percent_of_their_mean_size": 44.3}, "B2GP-PLYP-D3(BJ) against ωB97M-V": {"on_each_member's_sign": {"agree": 4, "disagree": 0}, "on_each_pair's_order": {"agree": 5, "disagree": 1}, "mean_difference": 0.675, "mean_absolute_difference_as_percent_of_the_mean_size": 8.0, "mean_absolute_difference_in_changes_between_members_as_percent_of_their_mean_size": 111.4}}}, {"quantity": "the adiabatic ionisation energy, in eV", "methods_and_checks": ["Single points in PySCF, in a triple-zeta basis with diffuse functions (quadruple zeta for CCSD(T)), on ωB97X-D3(BJ) structures, with a shared spin–orbit shift and, unless the value is vertical, zero-point energy. A member may never have been made. Each ion has the lowest form that any start reached. Other isomers weren't searched for, and may lie lower. The check that follows covers only the members that are marked as within it. On 23 measured adiabatic ionisation energies of transition metals' compounds (small oxides, carbonyls, Cp compounds and three monofluorides), ωB97M-V is off by a mean of 0.22 eV (2.9%), which passes the limit of 5% that was set beforehand, as do its trends."], "members": [{"member": "Mo(CO)2(PF3)", "ωB97M-V": 7.79, "PBE0-D3(BJ)": 8.06, "r²SCAN-D4": 8.13, "B2GP-PLYP-D3(BJ)": 8.27}, {"member": "Ru(CO)2(PF3)", "ωB97M-V": 7.11, "PBE0-D3(BJ)": 7.34, "r²SCAN-D4": 7.51, "B2GP-PLYP-D3(BJ)": 7.68}, {"member": "Ni(CO)2(PF3)", "note": "The double hybrid lies 1.02 eV outside the other functionals' range for this value. Either side may be wrong, as where one determinant describes a species badly.", "ωB97M-V": 7.64, "PBE0-D3(BJ)": 7.81, "r²SCAN-D4": 8.47, "B2GP-PLYP-D3(BJ)": 9.49}, {"member": "Pt(CO)2(PF3)", "ωB97M-V": 8.32, "PBE0-D3(BJ)": 8.36, "r²SCAN-D4": 8.41, "B2GP-PLYP-D3(BJ)": 8.49}], "agreement": {"margin": 0.05, "all methods": {"on_each_member's_sign": {"agree": 4, "disagree": 0}, "on_each_pair's_order": {"agree": 4, "disagree": 2}}, "PBE0-D3(BJ) against ωB97M-V": {"on_each_member's_sign": {"agree": 4, "disagree": 0}, "on_each_pair's_order": {"agree": 6, "disagree": 0}, "mean_difference": 0.177, "mean_absolute_difference_as_percent_of_the_mean_size": 2.3, "mean_absolute_difference_in_changes_between_members_as_percent_of_their_mean_size": 19.8}, "r²SCAN-D4 against ωB97M-V": {"on_each_member's_sign": {"agree": 4, "disagree": 0}, "on_each_pair's_order": {"agree": 4, "disagree": 2}, "mean_difference": 0.415, "mean_absolute_difference_as_percent_of_the_mean_size": 5.4, "mean_absolute_difference_in_changes_between_members_as_percent_of_their_mean_size": 60.3}, "B2GP-PLYP-D3(BJ) against ωB97M-V": {"on_each_member's_sign": {"agree": 4, "disagree": 0}, "on_each_pair's_order": {"agree": 4, "disagree": 2}, "mean_difference": 0.767, "mean_absolute_difference_as_percent_of_the_mean_size": 9.9, "mean_absolute_difference_in_changes_between_members_as_percent_of_their_mean_size": 135.7}}}, {"quantity": "the adiabatic electron affinity, in eV", "methods_and_checks": ["Single points in PySCF, in a triple-zeta basis with diffuse functions (quadruple zeta for CCSD(T)), on ωB97X-D3(BJ) structures, with a shared spin–orbit shift and, unless the value is vertical, zero-point energy. A member may never have been made. Each ion has the lowest form that any start reached. Other isomers weren't searched for, and may lie lower. The check that follows covers only the members that are marked as within it. On 36 measured adiabatic electron affinities of transition metals' compounds (mostly oxides and carbonyls, with only two halides), ωB97M-V is off by a mean of 0.20 eV (9.8%), which passes the limit of 12% that was set beforehand, as do its trends."], "members": [{"member": "Mo(CO)2(PF3)", "ωB97M-V": 1.27, "PBE0-D3(BJ)": 1.43, "r²SCAN-D4": 1.5, "B2GP-PLYP-D3(BJ)": 1.48}, {"member": "Ru(CO)2(PF3)", "ωB97M-V": 1.9, "PBE0-D3(BJ)": 2.06, "r²SCAN-D4": 2.19, "B2GP-PLYP-D3(BJ)": 2.2}, {"member": "Ni(CO)2(PF3)", "ωB97M-V": 1.17, "PBE0-D3(BJ)": 1.42, "r²SCAN-D4": 1.65, "B2GP-PLYP-D3(BJ)": 1.33}, {"member": "Pt(CO)2(PF3)", "ωB97M-V": 1.33, "PBE0-D3(BJ)": 1.57, "r²SCAN-D4": 1.73, "B2GP-PLYP-D3(BJ)": 1.48}], "agreement": {"margin": 0.05, "all methods": {"on_each_member's_sign": {"agree": 4, "disagree": 0}, "on_each_pair's_order": {"agree": 4, "disagree": 1, "too_close_to_tell": 1}}, "PBE0-D3(BJ) against ωB97M-V": {"on_each_member's_sign": {"agree": 4, "disagree": 0}, "on_each_pair's_order": {"agree": 5, "disagree": 0, "too_close_to_tell": 1}, "mean_difference": 0.203, "mean_absolute_difference_as_percent_of_the_mean_size": 14.3, "mean_absolute_difference_in_changes_between_members_as_percent_of_their_mean_size": 15.6}, "r²SCAN-D4 against ωB97M-V": {"on_each_member's_sign": {"agree": 4, "disagree": 0}, "on_each_pair's_order": {"agree": 5, "disagree": 1}, "mean_difference": 0.35, "mean_absolute_difference_as_percent_of_the_mean_size": 24.7, "mean_absolute_difference_in_changes_between_members_as_percent_of_their_mean_size": 38.2}, "B2GP-PLYP-D3(BJ) against ωB97M-V": {"on_each_member's_sign": {"agree": 4, "disagree": 0}, "on_each_pair's_order": {"agree": 5, "disagree": 0, "too_close_to_tell": 1}, "mean_difference": 0.205, "mean_absolute_difference_as_percent_of_the_mean_size": 14.5, "mean_absolute_difference_in_changes_between_members_as_percent_of_their_mean_size": 22.2}}}, {"quantity": "the peak of the total cross section for ionisation by electrons, in Å²", "methods_and_checks": ["The binary-encounter-Bethe (BEB) model, on PySCF's Hartree–Fock orbitals with its threshold moved to DFT's ionisation energy, or on G₀W₀'s levels from ωB97X-D3(BJ). Both have core potentials beyond Ne. On 1 measured peak cross section of a transition metal's compound, BEB on Hartree–Fock's levels is off by 0.30 Å² (2.0%), but that is too few to judge."], "members": [{"member": "Mo(CO)2(PF3)", "BEB on Hartree–Fock's levels": 15.9, "BEB on G₀W₀'s levels": 18.7}, {"member": "Ru(CO)2(PF3)", "BEB on Hartree–Fock's levels": 15.6, "BEB on G₀W₀'s levels": 18.5}, {"member": "Ni(CO)2(PF3)", "BEB on Hartree–Fock's levels": 13.1, "BEB on G₀W₀'s levels": 16.0}, {"member": "Pt(CO)2(PF3)", "BEB on Hartree–Fock's levels": 15.3, "BEB on G₀W₀'s levels": 18.3}], "agreement": {"BEB on G₀W₀'s levels against BEB on Hartree–Fock's levels": {"on_each_member's_sign": {"agree": 4, "disagree": 0}, "on_each_pair's_order": {"agree": 6, "disagree": 0}, "mean_difference": 2.9, "mean_absolute_difference_as_percent_of_the_mean_size": 19.4, "mean_absolute_difference_in_changes_between_members_as_percent_of_their_mean_size": 6.9}}}, {"quantity": "the mean static electronic polarisability, in Å³", "methods_and_checks": ["ωB97M-V without its VV10 term, in PySCF, with all electrons in x2c-TZVPPall and diffuse functions. The polarisability is the electronic part alone, from the dipole in small static fields. The check that follows covers only the members that are marked as within it. On 16 measured polarisabilities (of hydrides, halides, three metallocenes and OsO4), ωB97M-V is off by a mean of 0.31 Å³ (3.6%), which passes the limit of 6% that was set beforehand, as do its trends."], "members": [{"member": "Mo(CO)2(PF3)", "ωB97M-V": 13.9}, {"member": "Ru(CO)2(PF3)", "ωB97M-V": 14.0}, {"member": "Ni(CO)2(PF3)", "ωB97M-V": 12.3}, {"member": "Pt(CO)2(PF3)", "ωB97M-V": 13.4}]}]}